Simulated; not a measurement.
{"property": "adsorption energy", "adsorbate": "CF3", "adsorbate_name": "trifluoromethyl radical", "adsorbate_formula": "CF3", "surface": "bare Ru(0001)", "series": ["Adsorption of CFx on bare Ru(0001), changing the number of F", "Adsorption of CF3 on the close-packed faces of bare metals, changing the metal", "Adsorption of CF3 on the metals, nitrides and oxides that meet in selective deposition, changing the surface", "Adsorption of CF3 on Ru(0001), changing how the surface is ended"], "definition": "The energy of the slab with one adsorbate, less those of the relaxed clean slab and the free adsorbate, so that a negative one means binding. It has no zero-point, thermal or spin–orbit term.", "method": "Plane-wave PAW DFT, with a dipole correction and Gaussian smearing of 0.2 eV, extrapolated to none. r²SCAN+rVV10 relaxed the slabs at a cutoff of 570 eV with a shifted 2×2 mesh, and their energies are single points with a shifted 3×3 mesh. rev-vdW-DF2 and vdW-DF2 each relaxed the lowest structure and its references again, with no search of its own (so a looser form may be lower in it) and with the slab scaled to its own lattice, at 510 eV (570 for vdW-DF2). The free adsorbate is in a box, at Γ with 0.01 eV of smearing. The DFT code's cutoffs are the middle of a smooth edge, and its single points have its search for lower electronic states. The slab's runs have no spin, and that with the adsorbate was tested for a magnetic state.", "slab": "The slab was cut from the bulk crystal, with 4 atomic layers. The lowest 2 are held at the bulk's places. Its cell has 64 Ru, and one adsorbate on one side, which is 0.99 per nm².", "search": "The learned potential PET-MAD with D3 and another learned potential proposed poses from 208 starts and 48 further moves. DFT took a few steps in 10 trials, and went on to relax 4. The search was for the whole molecule, and didn't look for its reactions, whose products may lie much lower. Starts were put in contact, so a barrier may lie between the gas and a structure here.", "known_errors": "Against 21 measured energies of atoms, CH₃, CO and NO on late transition metals, most at a higher coverage than ours, r²SCAN+rVV10 failed our check. It missed them by 0.55 eV on average (23% of their mean), always binding too strongly, and changes between like cases by 0.14 eV (38%). The other methods' errors in the energies were 20% in rev-vdW-DF2, 8% in vdW-DF2 and 8% in RPBE. For CO and NO alone r²SCAN+rVV10's error was 51%, and it put CO on another site on 4 of 5 metals where it is measured on top. None of those adsorbates had F. Against the RPA on its own structures, on Cu, Ru, Mo and TiN, r²SCAN+rVV10 bound molecules more strongly by 0.42 eV on average (44%, in 38 cases), and atoms and radicals by 0.45 eV (12%, in 17). rev-vdW-DF2 did so by 21% and 13%. In 70 random cases, two searches that were at least as thorough as this one differed by over 0.05 eV in five (by up to 1.2 eV, or about 50%), and in a sixth only one of them found a minimum with the molecule whole. So a lower structure is missed in a few per cent or more. In 25 cases, 1.3 to 2 times the area moved the energy by 0.02 eV on average (1%), and 0.19 at most. On ten metallic faces two more held layers moved CO's and O's energies by 0.06 eV on average (2%), and by 0.13 at most.", "adsorption_energy_eV": {"r²SCAN+rVV10": -2.39, "rev-vdW-DF2": -2.27, "vdW-DF2": -2.06}, "agreement": "The 3 functionals agree on the sign. They span 0.33 eV, or 14% of r²SCAN+rVV10's value.", "in_r²SCAN+rVV10": {"geometry": {"about": "A bond here is a distance within 0.4 Å of the sum of two covalent radii, or 0.3 Å with H.", "binding": "Its C is bonded to 1 Ru of the surface.", "bonds_to_the_surface": {"adsorbate C (which had bonds to 3 F) to surface Ru": {"ang": [2.09], "bond_index_ICOBI": [0.62]}}, "height_of_its_lowest_C_over_the_outermost_Ru_ang": 2.03, "its_most_changed_bonds_free_and_adsorbed_ang": {"C–F": [[1.32, 1.417], [1.32, 1.415], [1.32, 1.331]]}, "angles_free_and_adsorbed_deg": {"at its bonded C": [[111.2, 111.2, 111.2], [100.7, 104.4, 104.5]]}, "largest_move_in_the_slab_but_for_H_ang": {"Ru": 0.06}, "shortest_distance_to_its_periodic_images_ang": 8.61}, "parts_of_the_energy_eV": {"straining_the_slab": 0.07, "straining_the_adsorbate": 0.66, "joining_the_two_in_those_shapes": -3.12}, "rVV10's_term_within_the_whole_eV": -0.29, "bader_charges_e": {"net_on_the_adsorbate's_atoms": -0.52, "at_its_closest_bonds_before_and_after": {"adsorbate C (which had bonds to 3 F)": [1.99, 1.48], "surface Ru": [-0.06, 0.09]}}, "dipole_of_the_free_adsorbate_debye": 0.27, "work_function_clean_and_covered_eV": [5.15, 5.33], "d_band_centre_of_the_clean_site_from_the_fermi_level_eV": {"Ru": -1.59}, "moments_muB": {"free_adsorbate": 1.0, "clean_slab": 0.0, "slab_with_the_adsorbate": 0.0, "of_which_on_the_adsorbate_by_hirshfeld": 0.0}, "vibrations": {"about": "Harmonic and unscaled. The slab is fixed. Modes against the surface are rough, and those under 100 cm⁻¹ aren't listed.", "free_per_cm": [1230, 1227, 1079, 700, 505, 505], "adsorbed_per_cm": [1123, 872, 800, 664, 486, 480, 237, 234, 217], "change_of_zero_point_energy_on_adsorption_eV": 0.0}, "other_relaxed_structures": [{"binding": "Its C is bonded to 1 Ru of the surface; 1 of its F is bonded to 1 Ru of the surface.", "closest_bonds": ["adsorbate C (which had bonds to 3 F) to surface Ru, 2.09 Å", "adsorbate F (which had bonds to 1 C) to surface Ru, 2.37 Å"], "energy_from_the_same_zero_eV": -2.38}], "structure": {"about": "In Å, from the slab's nearest atom, with z along the outward normal.", "cell_ang": [[10.788, 0.0, 0.0], [-5.394, 9.343, 0.0], [0.0, 0.0, 23.0]], "adsorbate": ["C -0.58 0.34 1.98", "F 0.18 -0.10 2.98", "F -0.78 1.71 2.26", "F -1.87 -0.18 2.27"], "nearest_atoms_of_the_slab": ["Ru 0.00 0.00 0.00", "Ru -1.33 2.35 -0.05", "Ru -2.69 -0.03 -0.05", "Ru -1.33 -2.38 -0.07", "Ru 1.40 2.34 -0.07", "Ru 0.03 4.67 -0.06", "Ru -4.03 -2.36 -0.06", "Ru 2.72 -0.01 -0.06", "Ru 1.37 -2.35 -0.06", "Ru -4.04 2.33 -0.06"]}}, "as_the_other_functionals_relaxed_it": {"rev-vdW-DF2": {"lattice_longer_by_percent": 0.5, "binding": "Its C is bonded to 1 Ru of the surface; 1 of its F is bonded to 1 Ru of the surface.", "bond_from_its_C_to_Ru_ang": 2.1}, "vdW-DF2": {"lattice_longer_by_percent": 3.6, "bond_from_its_C_to_Ru_ang": 2.15}}, "orbital_levels_from_the_vacuum_eV": {"about": "An empty level within 1.2 eV of the vacuum is left out.", "r²SCAN+rVV10": {"free_adsorbate": {"highest_filled": -6.77, "lowest_empty": -2.92}}}, "runs_below": "They are those on the slab with its adsorbate, and any that ran out of memory. The references' had like inputs, and are left out with their warnings. The first steps were stopped after six on purpose, which the DFT code can call a failure.", "run_times": ["relaxations with a learned potential, and not DFT (68 atoms): 21 s on one shared H100.", "search for poses with the learned potential PET-MAD-S 1.6.0 and D3 (68 atoms): 437 s on 16 vCPUs (Intel Xeon).", "r²SCAN+rVV10 first steps from several poses in the DFT code, 3 runs (68 atoms): 351 to 995 s each on 8 vCPUs (AMD EPYC).", "r²SCAN+rVV10 relaxation, 3 runs (68 atoms): 154 to 244 s each on 8 vCPUs (AMD EPYC, Intel Xeon).", "r²SCAN+rVV10 forces at displaced structures, for vibrations, in the DFT code (68 atoms): 1,098 s on 8 vCPUs (AMD EPYC).", "r²SCAN+rVV10 single point (68 atoms): 2,169 s on 16 vCPUs (Intel Xeon).", "r²SCAN+rVV10 single point, 2 runs (68 atoms): 319 to 555 s each on 8 vCPUs (AMD EPYC, Intel Xeon).", "rev-vdW-DF2 relaxation (68 atoms): 575 s on 8 vCPUs (Intel Xeon).", "rev-vdW-DF2 single point (68 atoms): 66 s on 8 vCPUs (AMD EPYC).", "vdW-DF2 relaxation (68 atoms): 269 s on 8 vCPUs (AMD EPYC).", "vdW-DF2 single point (68 atoms): 75 s on 8 vCPUs (AMD EPYC)."]}